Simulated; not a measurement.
{"formula": "SrAsF5", "space_group": "Pbcm", "property": "lattice thermal conductivity", "of": {"temperature_K": 300}, "method": {"name": "the phonons' Boltzmann equation with three-phonon, four-phonon and isotope scattering, and wave-like tunnelling between branches, on forces from r²SCAN", "program": "The DFT code, phono3py 4.13 and FourPhonon 1.3, with our own scripts for the force constants", "known_error": "In our tests near 300 K, some in PBEsol, crystals that were too anharmonic for this method or had imaginary modes came out at 0.3 to 4 times the measured value."}, "notes": ["The crystal is taken as perfectly ordered, and any mixing of its elements on one kind of site, as in a solid solution, would usually lower the conductivity, and greatly if their masses differ widely.", "An element's sites are numbered in the order in which the structure lists them.", "Wavevectors q are in the reciprocal axes of the conventional cell.", "The remaining notes are on the crystal's structure and ground state.", "The gap of a halide in r²SCAN is typically 25 to 35% too narrow, by our tests."], "caution": "Some of these results are doubtful; see the notes after them.", "values": {"conductivity_W_per_m_K": null}, "structure": {"cell": {"a": 4.407, "b": 8.725, "c": 10.788}, "sites": [["Sr", "4c", -0.0096, 0.25, 0], ["As", "4d", 0.3697, 0.5653, 0.25], ["F", "4d", 0.089, 0.7144, 0.25], ["F", "8e", 0.0982, 0.0108, 0.6176], ["F", "8e", 0.5257, 0.6968, 0.1153]], "relaxed_in": "r²SCAN", "starting_structure": "a guess, made by putting other elements into another crystal's structure, and relaxing or resizing it with learned potentials"}, "ground_state": {"method": "r²SCAN", "program": "dft", "energy_above_hull_meV_per_atom": 28, "magnetic_order": "none"}, "notes_on_the_results": {"notes": ["The conductivity isn't settled, since at 300 K the calculated widths of its phonons are on average 13.6% of their frequencies, and we trust this perturbation theory only up to 8%. The fitted force constants give no imaginary phonon.", "The solution itself came to 1.03 W/(m K), as a mean over directions. That and the figures below may be far off, and count as no values. In our tests, crystals that were too anharmonic mostly came out at 0.4 to 0.9 times their measured conductivities, but CuI at 4 times. The force constants were fitted to the forces in 50 randomly displaced supercells, with Born charges found by perturbation theory with r²SCAN.", "By direction, the solution came to 0.74 W/(m K) along a, 0.82 along b and 1.55 along c.", "The heat capacity is 2.44 MJ/(m³ K). In displacements as large as classical thermal motion's, the cubic forces are 19% of the harmonic ones. The strongest bonds set that figure, which says little of a loosely held atom. Over all the modes, most of which carry little heat, the phonons' widths are on average 13.6% of their frequencies. Four-phonon collisions make 21% of the scattering of those that carry the heat.", "Half of the heat is carried by phonons below 50 cm⁻¹, and nine tenths below 298, in a spectrum that reaches 613 and whose widest gap runs from 500 to 582. Half is carried by free paths of over 1.2 nm, in modes that hold 2.1% of the heat capacity. Half is carried by phonons that are faster than 1.8 km/s, and half by those that live longer than 0.76 ps. These medians follow whichever modes still carry the heat, so more scattering can raise them. Those figures are of the mean over directions. In the worst one, half of the heat is carried by modes that hold 0.77% of the heat capacity, and the carriers' velocities have a median component that way of 1.4 km/s, and their lifetimes a median of 0.86 ps. In the best, those are 1.9%, 1.6 km/s and 0.56 ps.", "By frequency, in steps of 50 cm⁻¹ from zero, the shares of the heat are 50, 18, 12, 7, 2, 2, 3 and 3%, with 4% above 400. By branch, counted from the lowest at each wavevector, the first 6 carry 18, 21, 9, 2, 2 and 3%, and the other 78 together 45%.", "These are the 8 modes with the largest shares of the heat on this mesh of 225 wavevectors, each with its number of equivalent wavevectors, its frequency, speed and lifetime, and their joint share: branch 2 at q = (0, 1/5, 0), ×2, 21 cm⁻¹, 2.7 km/s, 11 ps, 3.5%; branch 1 at q = (0, 0, 1/5), ×2, 16 cm⁻¹, 2.6 km/s, 15 ps, 3.4%; branch 2 at q = (1/9, 0, 0), ×2, 22 cm⁻¹, 2.6 km/s, 9.3 ps, 3.3%; branch 2 at q = (0, 1/5, 1/5), ×4, 21 cm⁻¹, 2.3 km/s, 8.2 ps, 3.2%; branch 2 at q = (1/9, 1/5, 0), ×4, 30 cm⁻¹, 2.5 km/s, 5.7 ps, 3.0%; branch 1 at q = (1/9, 0, 1/5), ×4, 22 cm⁻¹, 2.3 km/s, 5.7 ps, 2.4%; branch 1 at q = (0, 1/5, 0), ×2, 13 cm⁻¹, 1.7 km/s, 16 ps, 2.1%; branch 3 at q = (0, 1/5, 0), ×2, 27 cm⁻¹, 2.7 km/s, 5.3 ps, 1.9%. The modes nearest Γ also stand for the longer waves that the mesh misses, so their shares, and those of the lowest frequencies, depend on the mesh. The four-phonon rates are sampled at random, so the lifetime and share of a mode that is scattered mostly that way can be far off.", "It would be 13% higher without four-phonon scattering, the same with one isotope of each element, and the same by relaxation times, which treat every collision as resisting the flow. Tunnelling between modes gives 65% of it, or 0.67 W/(m K), which is left out of the shares of the heat above. Our own correction for the longest sound waves, which phono3py's mesh samples poorly, gives 4% of the conductivity. In grains of 100 nm, whose walls scatter every phonon, it is 1.01 W/(m K), or 98% as much. That includes 0.67 W/(m K) of tunnelling, which was calculated again with the walls' scattering added to the modes' widths. Of the heat in those grains, tunnelling aside, half is carried below 59 cm⁻¹ and nine tenths below 309, and the lowest three branches carry 45%. With tunnelling, the conductivity within such a grain is 0.72 W/(m K) along a, 0.79 along b and 1.52 along c. Tunnelling isn't calculated again for the mean values without four-phonon scattering and with one isotope of each element, but is held at 0.67 W/(m K).", "By the fitted force constants, the lowest optical mode at Γ is 43 cm⁻¹, with 43% of its kinetic energy on F (29% on F3 and 11% on F1), 33% on Sr and 24% on As; and the lowest mode of the waves that double the cell, at q = (1/2, 0, 0), is 16 cm⁻¹, with 69% of its kinetic energy on F (37% on F3 and 29% on F2) and 29% on As. Under 40 cm⁻¹ the fit can be off by tens of cm⁻¹, and can hide a weak instability. A mode can be low because its atoms are heavy, so these shares needn't show which atom is held most loosely.", "At 300 K its phonons are strongly damped. Heat then also shifts their frequencies, which is left out, and can change the value by a third or more.", "A separate calculation of its harmonic spectrum, by frozen waves, found no imaginary mode at its own wavevectors."]}, "run_times": {"this_property": ["Drawing of randomly displaced supercells: 2 s on 4 vCPUs (Intel Xeon).", "r²SCAN single point, 50 runs: from 8 s (140 atoms, 1 k-point) to 28 s (140 atoms, 4 k-points) on 16 vCPUs (AMD EPYC), summing to 14 min.", "r²SCAN single point, 4 runs (84 atoms, 2 k-points): 20 to 22 s each on 4 vCPUs (AMD EPYC), summing to 82 s.", "r²SCAN DFPT permittivity and Born charges with their ground state (28 atoms, 45 k-points, further k-points of its own for the field's response): 24 s on 16 vCPUs (AMD EPYC).", "phono3py and FourPhonon, phonon Boltzmann transport with three-phonon scattering and randomly sampled four-phonon processes, after a fit of force constants to given forces (28 atoms, 225 three-phonon q-points): 6.3 min on 16 vCPUs (AMD EPYC).", "Together these used 5.5 vCPU-hours."]}}